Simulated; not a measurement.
{"subject": "GaAlAs₂ with Zn on 12.5% of the Al sites (1.4×10²¹ cm⁻³)", "series": ["Dopants on 12.5% of the Al sites of GaAlAs₂ (1.4×10²¹ cm⁻³)", "Zn on Al in GaAlAs₂"], "host": {"name": "GaAlAs₂", "space_group": "P-4m2", "conventional_vectors_ang": {"a": [0.0, -4.014, 0.0], "b": [4.014, 0.0, 0.0], "c": [0.0, 0.0, 5.669]}, "about": "Its lattice was relaxed beforehand in our DFT code, with r²SCAN. It's an ordered model of an alloy whose real crystals are usually disordered.", "conduction_edge_at": "R", "valence_edge_at": "Γ"}, "cell": {"about": "One neutral dopant in a periodic cell with the undoped lattice, so the dopants form an ordered array, all of them substitutional, with no pairs, clusters or compensating defects. It doesn't show whether so much can be dissolved, or how much of it would be active in a real sample. In particular, one neutral dopant can't form a negative DX centre by taking another's electron.", "formula": "Ga8Al7As16Zn", "nearest_dopants_apart_ang": 9.8, "vectors_ang": [[0.0, 8.028, 5.669], [8.028, 0.0, -5.669], [-8.028, 0.0, -5.669]]}, "structure": {"method": "r²SCAN in VASP 6.6.1 (our patched build), on a k-mesh of 3×3×3, through Γ, with our own optimiser. PBEsol first relaxed 6 starts with no symmetry in a cell of 64 atoms: the dopant on its site, with its neighbours moved out or in, with a bond broken in either of two ways, and shaken. r²SCAN then relaxed the lowest few there, each with the symmetry that it nearly had, and the best once more with no symmetry and a bond stretched. The lowest, and up to three others that might be lower at this concentration, were then relaxed in this cell. A form with less symmetry is taken only if it's lower by about 0.03 eV. In r²SCAN, a dopant whose valence differs from the replaced atom's began with a moment, and unless one is given lost it, or was lower without it. A hybrid's own relaxation, which wasn't run, might trap a carrier that this leaves free.", "site": "Al site, beside 4 As", "point_group": "-42m", "keeps_the_site's_symmetry": true, "dopant's_move_ang": 0.0, "bonds_ang": ["As 2.442", "As 2.442", "As 2.442", "As 2.442"], "the_replaced_atom's_bonds_ang": ["As 2.454", "As 2.454", "As 2.454", "As 2.454"], "atoms_near_the_dopant_ang": ["Zn 0.000 0.000 0.000", "As -1.997 0.000 -1.406", "As 0.000 -1.997 1.406", "As 1.997 0.000 -1.406", "As 0.000 1.997 1.406", "Ga -2.013 -1.988 -2.826", "Ga 2.013 -1.988 -2.826", "Ga -1.988 -2.013 2.826", "Ga 1.988 -2.013 2.826", "Ga 1.988 2.013 2.826", "Ga -2.013 1.988 -2.826", "Ga 2.013 1.988 -2.826", "Ga -1.988 2.013 2.826", "Al 4.004 0.000 -0.016", "Al -4.004 0.000 -0.016", "Al 0.000 4.004 0.016", "Al 0.000 -4.004 0.016"]}, "lattice_strain": {"method": "r²SCAN in VASP 6.6.1 (our patched build): the doped cell's stress, less the undoped cell's and corrected for the plane waves' cutoff and the forces left on its atoms, over the host's stiffness. This is the strain that would free the cell, to first order, averaged over the dopant's orientations. It includes the free carriers' own effect. The bands below are at the undoped lattice, and the gap's further change is the undoped host's under this strain, in r²SCAN.", "known_error": "Against measured lattices, for 17 dopants in Si, Ge, diamond, GaAs, GaSb and two oxides, the median error in the strain over the dopants' density was 0.25 Å³, or 9%, with every sign right, which passed our check. In those oxides, Nb's in SrTiO₃ was 1% too large, and Sn's in In₂O₃ 37% too small. It has no layered host.", "mean_linear_strain_percent": -0.056, "by_axis_percent": {"across c": -0.076, "along c": -0.017}, "linear_strain_over_the_dopants'_density_ang3": -0.41, "gap's_further_change_eV": 0.004}, "bands": {"method": "Each method is a self-consistent run in VASP 6.6.1 (our patched build) on the structure above, with a Gaussian smearing of 0.08 eV and no spin–orbit coupling. Our own script unfolds its orbitals by projecting them on the host's Bloch states. A doped cell's band edge is where most of the weight of the host's edge state has gone, so the dopant's own states may lie in the gap beyond it. Where the dopant splits degenerate states, an edge or valley is the mean of those that fold onto one k-point of the cell. Changes are from the same cell with no dopant, and an edge's own shift is against the mean potential at the cores of the host's atoms beyond the dopant's neighbours. A share on an atom is that of the weight within all the atoms' spheres. Carriers count as free where over half of their orbital (or 35%, if that gives a whole number of them) lies on the host's few states nearest the edge, or nearly all on its nearest dozen, and the edge itself holds some. Two filled orbitals that share one such state evenly count as one. The plane waves reach 430 eV, with the PAW files Al_GW, As_GW, Ga_d_GW and Zn_GW. The undoped host's Fermi surface for that many carriers comes from fine k-meshes of its primitive cell, in the same method, at 0 K, and gives the rigid bands' values. The unfolded band's shift and slope at 4 pairs of k-points then give the values with the dopant, and those with the same carriers in a uniform background in its place. Those points lie away from the array's Bragg planes, on HSE06's surface for the nearest of 0.5, 1, 2 or 3 carriers in the cell. An ordered array also slows an orbital just by mixing in the host's states that it folds nearby, as a random alloy wouldn't. So the slope is divided by that which the same mixture of up to 14 of the nearest would have in the rigid bands. The Fermi level and the edges keep the array's repulsion between those states, except among nearly level ones, whose mean is taken. The optical mass is ne²/ε₀ωp², with ωp unscreened, so a measured plasma edge lies lower by about √ε∞. It has no enhancement by phonons. None of these functionals has the carriers' dynamical screening, which narrows a real doped crystal's gap, and only the hybrid has part of their exchange. The absorption edge is the lowest vertical transition that the carriers don't block, whether or not it's allowed, with no excitons or band tails. The band that holds no carriers is taken to shift as its edge does. The array folds host states near the valence edge onto each other, and the dopant's self-consistent potential mixes them. The scattering potential is the root-mean-square matrix element between those that first become nearly level, about 0.23 eV from the edge and 0.78 Å⁻¹ apart, times the cell's volume. Where a second band is nearly level at the same wavevector, the mean includes the element with it too, which may be zero by symmetry. In the Born approximation the rate of scattering between them goes as its square. It isn't a mobility, and says nothing of scattering between other states. It's left out where the dopant mixes them strongly with further levels.", "known_error": "The masses missed our check against measured plasma energies: for 10 pairs of host and dopant, HSE06's median error was 32%, and the meta-GGAs' 19 to 34%. In HSE06, Mo in In₂O₃ got no mass, and counts as a miss. P in Ge was within 1%, Sn in In₂O₃ about 10% too light, C in GaAs 45% too heavy, and Nb in SrTiO₃ 65% too light. Two labs' masses for Al in ZnO themselves differ by a factor of 1.8. The rise of the absorption edge, or of the Fermi level over the valence edge, missed our check: for 10 donors in oxides and GaN, HSE06's was always above the measured one, by a median of 0.24 eV, or 82%, and the meta-GGAs' by 0.23 to 0.29 eV. It had the right order in 39 of the 41 pairs of one lab's samples that differ by over 0.05 eV. The gap's narrowing by carriers missed our check: for Si in β-Ga₂O₃ and Zn in GaAs, HSE06 gave only about 12% of that inferred from measurements, and the meta-GGAs about 5%. In our tests on F in ZnO and Al in Si, a cutoff of 620 eV with finer grids moved the meta-GGAs' change of gap, Fermi level and mass by at most 1%. For Al in 54 atoms of Si, a finer k-mesh moved HSE06's by 3%, 1% and under 1%. The array's shape matters. For 147 dopants in two shapes of cell, scaled to one concentration, r²SCAN's change of gap differed by a median of 0.012 eV (28% of it), and for one in ten by over 0.04 eV, or more than its own size. Between two shapes of cell, for 120 donors and acceptors in r²SCAN, the dopant's effect on the Fermi level differed by a median of 0.006 eV (2% of its depth), and for one in ten by over 0.04 eV (9%). Its effect on the mass differed by under 4% of the mass for nine in ten.", "HSE06, a screened hybrid": {"k_mesh": "2×2×2, shifted off Γ", "spin": "It was run without spin.", "outcome": "Each dopant gives 1 free hole to the host's valence band, or 1.4×10²¹ cm⁻³.", "undoped_gap_eV": 1.824, "gap_change_eV": -0.102, "conduction_edge": {"shift_eV": 0.065, "weight_kept_percent": 99, "on_the_dopant_percent": 0.6}, "valence_edge": {"shift_eV": 0.167, "weight_kept_percent": 95, "on_the_dopant_percent": 3.1}, "next_valleys": [{"band": "conduction", "at": "Γ", "from_the_edge_when_undoped_eV": 0.049, "change_eV": -0.017}, {"band": "conduction", "at": "0.94 of the way from Γ to M", "from_the_edge_when_undoped_eV": 0.254, "change_eV": 0.041}], "free_holes": {"with_the_dopant": {"fermi_level_below_the_valence_edge_eV": 0.271, "fermi_level_below_the_conduction_edge_eV": 1.994, "optical_mass_in_electron_masses": 0.481, "unscreened_plasma_energy_eV": 1.98}, "undoped_in_a_uniform_background": {"gap_change_eV": -0.009, "fermi_level_below_the_valence_edge_eV": 0.297, "absorption_edge's_rise_eV": 0.36, "optical_mass_in_electron_masses": 0.491, "unscreened_plasma_energy_eV": 1.96}, "undoped_with_rigid_bands": {"fermi_level_below_the_valence_edge_eV": 0.292, "absorption_edge's_rise_eV": 0.373, "optical_mass_in_electron_masses": 0.491, "optical_mass_by_axis": {"across c": 0.491, "along c": 0.49}, "unscreened_plasma_energy_eV": 1.96, "states_at_the_fermi_level_per_eV_cm3": 7.4e+21}}, "band_at_the_fermi_surface": {"slope_over_the_undoped_band's": 1.02, "at_each_pair_of_k_points": [1.01, 1.02, 1.03, 1.01], "with_only_the_seven_nearest_put_down_to_the_array": 1.01, "with_the_array's_own_slowing": 0.96, "weight_kept_percent": 83, "on_the_dopant_percent": 4.3, "mostly_in_its_shell": "p", "on_the_replaced_atom_when_undoped_percent": 1.1}, "scattering_potential_for_holes_eV_ang3": 80.0, "notes": ["It's given no absorption edge with the dopant, since the conduction band wasn't followed at that transition's k-point."]}, "r²SCAN, a meta-GGA": {"k_mesh": "6×6×6, shifted off Γ", "spin": "It was run without spin.", "outcome": "Each dopant gives 1 free hole to the host's valence band, or 1.4×10²¹ cm⁻³.", "undoped_gap_eV": 1.448, "gap_change_eV": -0.084, "conduction_edge": {"shift_eV": 0.079, "weight_kept_percent": 99, "on_the_dopant_percent": 0.6}, "valence_edge": {"shift_eV": 0.163, "weight_kept_percent": 94, "on_the_dopant_percent": 3.7}, "next_valleys": [{"band": "conduction", "at": "Γ", "from_the_edge_when_undoped_eV": 0.074, "change_eV": -0.017}, {"band": "conduction", "at": "0.94 of the way from Γ to M", "from_the_edge_when_undoped_eV": 0.303, "change_eV": 0.041}], "free_holes": {"with_the_dopant": {"fermi_level_below_the_valence_edge_eV": 0.262, "fermi_level_below_the_conduction_edge_eV": 1.626, "optical_mass_in_electron_masses": 0.502, "unscreened_plasma_energy_eV": 1.94}, "undoped_in_a_uniform_background": {"gap_change_eV": 0.026, "fermi_level_below_the_valence_edge_eV": 0.285, "absorption_edge's_rise_eV": 0.4, "optical_mass_in_electron_masses": 0.511, "unscreened_plasma_energy_eV": 1.92}, "undoped_with_rigid_bands": {"fermi_level_below_the_valence_edge_eV": 0.287, "absorption_edge's_rise_eV": 0.383, "optical_mass_in_electron_masses": 0.506, "optical_mass_by_axis": {"across c": 0.506, "along c": 0.507}, "unscreened_plasma_energy_eV": 1.93, "states_at_the_fermi_level_per_eV_cm3": 7.6e+21}, "rigid_bands'_change_with_spin_orbit_coupling": {"fermi_level's_depth_eV": 0.094, "optical_mass_percent": 19}}, "band_at_the_fermi_surface": {"slope_over_the_undoped_band's": 1.01, "at_each_pair_of_k_points": [1.0, 1.01, 1.02, 1.0], "with_only_the_seven_nearest_put_down_to_the_array": 1.0, "with_the_array's_own_slowing": 0.94, "weight_kept_percent": 80, "on_the_dopant_percent": 5.1, "mostly_in_its_shell": "p", "on_the_replaced_atom_when_undoped_percent": 1.1}, "scattering_potential_for_holes_eV_ang3": 78.0, "notes": ["It's given no absorption edge with the dopant, since the conduction band wasn't followed at that transition's k-point."]}, "TASK, a meta-GGA made for band gaps": {"k_mesh": "6×6×6, shifted off Γ", "spin": "It was run without spin.", "outcome": "Each dopant gives 1 free hole to the host's valence band, or 1.4×10²¹ cm⁻³.", "undoped_gap_eV": 1.993, "gap_change_eV": -0.092, "conduction_edge": {"shift_eV": 0.092, "weight_kept_percent": 99, "on_the_dopant_percent": 0.6}, "valence_edge": {"shift_eV": 0.184, "weight_kept_percent": 94, "on_the_dopant_percent": 3.9}, "next_valleys": [{"band": "conduction", "at": "Γ", "from_the_edge_when_undoped_eV": 0.159, "change_eV": -0.015}, {"band": "conduction", "at": "0.94 of the way from Γ to M", "from_the_edge_when_undoped_eV": 0.352, "change_eV": 0.04}], "free_holes": {"with_the_dopant": {"fermi_level_below_the_valence_edge_eV": 0.267, "fermi_level_below_the_conduction_edge_eV": 2.167, "optical_mass_in_electron_masses": 0.496, "unscreened_plasma_energy_eV": 1.95}, "undoped_in_a_uniform_background": {"gap_change_eV": 0.029, "fermi_level_below_the_valence_edge_eV": 0.294, "optical_mass_in_electron_masses": 0.503, "unscreened_plasma_energy_eV": 1.94}, "undoped_with_rigid_bands": {"fermi_level_below_the_valence_edge_eV": 0.296, "optical_mass_in_electron_masses": 0.499, "optical_mass_by_axis": {"across c": 0.499, "along c": 0.499}, "unscreened_plasma_energy_eV": 1.94, "states_at_the_fermi_level_per_eV_cm3": 7.4e+21}}, "band_at_the_fermi_surface": {"slope_over_the_undoped_band's": 1.01, "at_each_pair_of_k_points": [1.0, 1.01, 1.02, 1.0], "with_only_the_seven_nearest_put_down_to_the_array": 1.0, "with_the_array's_own_slowing": 0.94, "weight_kept_percent": 79, "on_the_dopant_percent": 5.5, "mostly_in_its_shell": "p", "on_the_replaced_atom_when_undoped_percent": 1.0}, "scattering_potential_for_holes_eV_ang3": 86.0}, "LAK, a meta-GGA made for gaps and bonding": {"k_mesh": "6×6×6, shifted off Γ", "spin": "It was run without spin.", "outcome": "Each dopant gives 1 free hole to the host's valence band, or 1.4×10²¹ cm⁻³.", "undoped_gap_eV": 1.808, "gap_change_eV": -0.1, "conduction_edge": {"shift_eV": 0.077, "weight_kept_percent": 99, "on_the_dopant_percent": 0.6}, "valence_edge": {"shift_eV": 0.177, "weight_kept_percent": 93, "on_the_dopant_percent": 4.1}, "next_valleys": [{"band": "conduction", "at": "Γ", "from_the_edge_when_undoped_eV": 0.142, "change_eV": -0.016}, {"band": "conduction", "at": "0.94 of the way from Γ to M", "from_the_edge_when_undoped_eV": 0.247, "change_eV": 0.042}], "free_holes": {"with_the_dopant": {"fermi_level_below_the_valence_edge_eV": 0.257, "fermi_level_below_the_conduction_edge_eV": 1.965, "optical_mass_in_electron_masses": 0.519, "unscreened_plasma_energy_eV": 1.91}, "undoped_in_a_uniform_background": {"gap_change_eV": 0.018, "fermi_level_below_the_valence_edge_eV": 0.284, "absorption_edge's_rise_eV": 0.333, "optical_mass_in_electron_masses": 0.526, "unscreened_plasma_energy_eV": 1.89}, "undoped_with_rigid_bands": {"fermi_level_below_the_valence_edge_eV": 0.285, "absorption_edge's_rise_eV": 0.323, "optical_mass_in_electron_masses": 0.522, "optical_mass_by_axis": {"across c": 0.521, "along c": 0.524}, "unscreened_plasma_energy_eV": 1.9, "states_at_the_fermi_level_per_eV_cm3": 7.7e+21}}, "band_at_the_fermi_surface": {"slope_over_the_undoped_band's": 1.01, "at_each_pair_of_k_points": [1.0, 1.01, 1.02, 1.0], "with_only_the_seven_nearest_put_down_to_the_array": 1.0, "with_the_array's_own_slowing": 0.93, "weight_kept_percent": 79, "on_the_dopant_percent": 5.7, "mostly_in_its_shell": "p", "on_the_replaced_atom_when_undoped_percent": 1.1}, "scattering_potential_for_holes_eV_ang3": 85.0, "notes": ["It's given no absorption edge with the dopant, since the conduction band wasn't followed at that transition's k-point."]}, "agreement": "The methods agree on the number of free carriers. At the undoped lattice the gap narrows in HSE06, r²SCAN, TASK and LAK. Against the rigid bands', the optical mass changes by no more than 8% in HSE06, r²SCAN, TASK and LAK."}, "run_times": ["PBEsol relaxation of a doped cell in VASP, 6 runs (64 atoms): 194 to 354 s each on 8 vCPUs (AMD EPYC, Intel Xeon).", "r²SCAN relaxation of a doped cell in VASP, 2 runs (64 atoms): 1,231 to 3,910 s each on 32 vCPUs (AMD EPYC, Intel Xeon).", "r²SCAN relaxation of a doped cell in VASP (32 atoms): 377 s on 16 vCPUs (AMD EPYC).", "r²SCAN bands of the doped cell in VASP (32 atoms): 514 s on 32 vCPUs (AMD EPYC).", "r²SCAN stress of the doped cell in VASP (32 atoms): 806 s on 16 vCPUs (Intel Xeon).", "r²SCAN stress of the undoped cell in VASP (32 atoms): 920 s on 16 vCPUs (AMD EPYC).", "r²SCAN bands of the undoped cell in VASP (32 atoms): 423 s on 32 vCPUs (AMD EPYC).", "r²SCAN bands of the undoped cell with carriers in a uniform background in VASP (32 atoms): 539 s on 32 vCPUs (Intel Xeon).", "TASK bands of the doped cell in VASP (32 atoms): 341 s on 32 vCPUs (AMD EPYC).", "TASK bands of the undoped cell in VASP (32 atoms): 413 s on 32 vCPUs (Intel Xeon).", "TASK bands of the undoped cell with carriers in a uniform background in VASP (32 atoms): 484 s on 32 vCPUs (AMD EPYC).", "LAK bands of the doped cell in VASP (32 atoms): 470 s on 32 vCPUs (AMD EPYC).", "LAK bands of the undoped cell in VASP (32 atoms): 290 s on 32 vCPUs (AMD EPYC).", "LAK bands of the undoped cell with carriers in a uniform background in VASP (32 atoms): 633 s on 32 vCPUs (Intel Xeon).", "HSE06 bands of the doped cell in VASP (32 atoms): 1,119 s on 32 vCPUs (AMD EPYC).", "HSE06 bands of the undoped cell in VASP (32 atoms): 1,103 s on 32 vCPUs (AMD EPYC).", "HSE06 bands of the undoped cell with carriers in a uniform background in VASP (32 atoms): 1,282 s on 32 vCPUs (AMD EPYC)."]}